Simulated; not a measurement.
{"material": "amorphous H₃₅Si₃₀N₂₅O₁₀ at 2.206 g/cm³", "nominal_atomic_percent": {"H": 35.0, "N": 25.0, "O": 10.0, "Si": 30.0}, "how_its_cells_were_made": "Learned potentials (NEPs) cooled 6 melts of about 132 atoms (starting temperature 3500 to 4000 K) at 7.6 to 35 K/ps, at the stated density. Of several coolings of each, the amorphous one of lowest energy was annealed by the learned potential PET-MAD. The amorphous ones were 6 from the NEP fitted to PBEsol. VASP, in r²SCAN+rVV10 without spin, then relaxed each glass's atoms at 0 K. Springs hindered gas molecules from forming while it was hot, and O from bonding to C or H. The density is an input. So fast a quench leaves far more dangling bonds than a real film has, and the composition may really crystallise or unmix.", "remarks": ["Some of these results are doubtful; see the notes after them."], "cell": "Number 1 of 6. One cell's values scatter about the glass's.", "atoms_in_the_cell": {"H": 47, "N": 33, "O": 13, "Si": 40}, "structure": {"method": "A learned potential's quench, last relaxed in r²SCAN+rVV10 by our DFT code.", "cubic_cell_side_angstrom": 11.149, "positions_angstrom": {"H": [[1.49, 3.38, 0.72], [7.3, 6.05, 4.98], [2.41, 3.47, 6.45], [8.46, 5.76, 2.26], [2.37, 1.98, 2.58], [1.63, 4.0, 4.51], [6.66, 8.95, 7.1], [7.17, 1.48, 8.36], [6.42, 4.05, 5.18], [4.76, 6.79, 7.74], [7.09, 10.98, 1.26], [6.26, 10.52, 8.5], [5.29, 0.08, 6.19], [2.62, 10.41, 1.93], [2.44, 4.85, 2.09], [3.81, 0.85, 1.55], [9.45, 8.64, 2.76], [9.74, 2.91, 5.65], [1.9, 0.04, 6.52], [9.32, 7.4, 4.51], [6.2, 7.36, 9.03], [11.1, 7.27, 4.12], [10.81, 10.36, 6.04], [8.51, 0.69, 10.19], [7.82, 2.98, 3.36], [8.57, 10.45, 3.06], [9.53, 4.99, 3.68], [8.05, 9.01, 9.14], [1.16, 1.75, 9.53], [7.7, 8.89, 1.08], [0.95, 6.27, 5.54], [10.28, 0.01, 8.92], [9.73, 5.82, 6.05], [8.17, 7.35, 10.4], [9.16, 10.38, 0.95], [10.75, 2.7, 11.09], [9.39, 0.99, 3.81], [8.13, 10.69, 5.44], [0.54, 2.75, 7.06], [0.28, 6.87, 8.84], [8.5, 10.52, 7.37], [3.14, 1.75, 7.41], [4.77, 8.89, 5.68], [2.86, 3.21, 9.15], [8.56, 1.32, 1.74], [10.44, 1.02, 11.14], [6.29, 2.03, 6.61]], "N": [[3.41, 5.09, 2.25], [6.16, 0.0, 3.7], [3.59, 10.35, 8.16], [3.57, 5.6, 9.84], [1.15, 6.93, 10.86], [4.07, 3.18, 0.27], [5.22, 6.8, 3.23], [1.62, 4.19, 0.13], [8.86, 3.22, 9.41], [5.16, 9.32, 2.05], [8.53, 3.8, 0.94], [4.67, 4.18, 7.37], [5.95, 7.17, 0.49], [0.45, 5.64, 2.2], [10.45, 2.87, 2.62], [1.56, 0.84, 9.36], [4.37, 9.21, 4.79], [4.75, 0.76, 1.16], [4.49, 0.98, 9.59], [6.98, 5.06, 10.06], [0.54, 1.36, 4.78], [0.14, 6.84, 7.84], [6.04, 4.6, 1.55], [2.51, 7.27, 3.78], [7.03, 8.62, 4.13], [7.91, 6.63, 2.4], [0.62, 4.15, 4.69], [2.36, 8.22, 6.49], [6.58, 2.38, 10.8], [1.57, 9.84, 4.31], [0.14, 0.07, 2.29], [0.84, 8.5, 2.0], [0.28, 9.86, 10.89]], "O": [[2.89, 7.99, 9.07], [2.5, 5.67, 7.48], [8.96, 8.03, 6.94], [1.0, 9.59, 8.32], [10.34, 5.16, 10.8], [3.58, 0.73, 4.26], [3.42, 7.91, 0.44], [3.76, 5.2, 5.03], [9.92, 7.7, 0.53], [7.32, 4.1, 7.38], [4.67, 2.78, 2.97], [5.19, 9.51, 10.46], [8.87, 5.88, 8.44]], "Si": [[1.37, 10.03, 2.61], [4.97, 10.52, 9.2], [7.92, 7.14, 4.2], [4.91, 8.51, 0.56], [10.85, 4.43, 3.28], [8.75, 2.71, 2.24], [9.7, 3.67, 10.83], [10.51, 10.94, 0.77], [6.96, 3.96, 0.24], [4.85, 11.1, 4.8], [5.81, 10.93, 1.99], [0.89, 10.97, 5.47], [4.5, 3.86, 1.79], [5.43, 8.48, 3.5], [6.17, 6.24, 1.9], [0.45, 10.68, 9.37], [3.1, 0.86, 8.57], [7.6, 10.28, 4.13], [2.62, 8.61, 4.86], [4.02, 5.55, 8.08], [4.98, 1.8, 10.98], [3.7, 6.02, 3.65], [0.08, 2.82, 5.66], [9.72, 6.62, 7.28], [2.5, 9.08, 7.97], [7.78, 1.85, 9.64], [3.05, 4.05, 10.36], [6.01, 3.49, 6.51], [8.77, 8.06, 1.6], [0.92, 7.14, 3.04], [3.73, 3.64, 5.8], [1.49, 6.7, 6.8], [3.27, 2.35, 3.82], [0.32, 8.28, 0.4], [0.58, 5.48, 0.44], [6.84, 6.76, 10.21], [10.76, 1.32, 3.35], [8.02, 9.16, 7.67], [2.79, 7.03, 10.36], [7.98, 4.55, 8.73]]}}, "density": {"method": "It's an input.", "g_per_cm3": 2.21}, "pressure": {"method": "The static pressure at that density, in r²SCAN+rVV10 by our DFT code.", "known_error": "It was within 1.5 GPa of VASP's in 19 films. It depends on the quench, and isn't a prediction of a deposited film's stress.", "gpa": 3.5}, "thermal_conductivity": {"method": "Calculated by the harmonic theory of Allen and Feldman, in r²SCAN+rVV10 without spin, by our plane-wave PAW DFT code. That relaxed the cell's atoms again at its volume, to 0.003 eV/Å, and found its force constants by perturbation theory, at 500 eV and the k-point (¼, ¼, ¼). They were interpolated to 4×4×4 wavevectors, with the long-ranged forces of the Born charges. A mode's diffusivity sums its couplings to the others by the heat flux, and we gave that sum's delta function a Gaussian's standard deviation of 1.8 meV, which is four spacings of the lower half of the modes. The modes have Bose–Einstein statistics, and the structure is frozen at every temperature. Anharmonicity, the long free paths of sound waves, any electrons' heat and a film's interfaces are left out.", "known_error": "It failed its check, and can read far too low. For 17 films of silicon nitride, silicon and carbon at room temperature, it gave a median 0.7 of the measured value, and 0.4 to 1.0 for eight in ten. It told them apart no better than one constant does. Hydrogenated silicon came out at a third of the measured value, and a bulk diamond-like carbon at under a tenth. Three carbon films read 0.8 to 1.5 at room temperature, and 0.4 to 0.9 at 100 K.", "at_300_k_w_per_m_k": 0.681, "along_x_y_and_z_at_300_k_w_per_m_k": [0.613, 0.799, 0.63], "by_temperature_w_per_m_k": {"100 K": 0.308, "150 K": 0.443, "200 K": 0.541, "250 K": 0.619, "300 K": 0.681, "400 K": 0.771, "500 K": 0.83, "600 K": 0.869}}, "dielectric_response": {"method": "Perturbation theory in r²SCAN+rVV10 by our DFT code, on a shifted 2×2×2 mesh, with the ions' part from the harmonic modes at Γ. One soft mode can dominate that part in a cell.", "known_error": "These weren't checked against measurements, and defect levels in a quenched cell's gap can inflate them. In 16 cells the electronic constant was a median 7% above that of a method in VASP, and the static one 11%.", "electronic_dielectric_constant": 3.44, "static_dielectric_constant": 6.18, "mean_born_charges_e": {"H": -0.29, "N": -2.21, "O": -1.92, "Si": 2.79}}, "notes_on_the_results": {"remarks": ["The cells together hold free molecules, which a real film might lose: 1 H4Si."]}, "run_times": ["r²SCAN+rVV10 relaxation, perturbation theory with a field and Allen–Feldman sums in our DFT code (133 atoms): 922 s on 16 vCPUs (AMD EPYC)."]}